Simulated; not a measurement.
{"formula": "Ir2PtB2", "space_group": "I4/mmm", "property": "optical response and colour of a metal", "method": {"name": "r²SCAN", "program": "dft", "known_error": "In our tests on 21 metals, its reflectance near 633 nm missed the measured one by 4 percentage points in the median, but by 19 to 28 in copper, TiN and AuAl₂, and in an earlier test by 38 in VN."}, "notes": ["The spectrum is that of independent particles, without local fields or spin–orbit coupling. The free electrons' damping isn't calculated, but taken as 0.1 eV. The transitions between bands are smeared by 0.1 eV, and their lifetimes, which would smooth peaks and dips, are left out.", "A reflectance is a flat surface's at normal incidence, and the colour is that of its mirror reflection in daylight. They and ε are means over polarisations. The film is free-standing and has that mean ε, and the sunlight is AM1.5G. The sphere is far smaller than the wavelength, and a value for a range is a mean over photon energy.", "The lowest plasmon is taken as the first energy at which ε₁ rises through zero with an ε₂ under 2, or under 5 if that zero is sharp. The strongest peak of energy loss can lie far higher. Over 8 eV ε₁ often grazes zero, so the plasmon can be many eV wide, and another zero could have counted. Its energy hasn't been tested against measurement."], "structure": {"cell": {"a": 2.843, "c": 14.392}, "sites": [["Ir", "4e", 0, 0, 0.3588], ["Pt", "2a", 0, 0, 0], ["B", "4d", 0, 0.5, 0.25]], "relaxed_in": "r²SCAN", "starting_structure": "a calculated one from the Alexandria database"}, "values": {"unscreened_plasma_energy_of_free_electrons_eV": 6.5, "least_unscreened_plasma_energy_over_polarisations_eV": 1.67, "polarisation_of_plasmon_and_onset": "across c", "lowest_plasmon_eV": 12.16, "interband_onset_eV": null, "reflectance_percent": {"450 nm": 53, "550 nm": 63, "633 nm": 68, "650 nm": 69}, "permittivity_at_633_nm": {"ε1": -6.3, "ε2": 22}, "interband_ε2": {"0.5 eV": 49, "0.75 eV": 36, "1 eV": 36, "1.25 eV": 32, "1.5 eV": 26, "2 eV": 21, "3 eV": 12, "5 eV": 9.7}, "plasmonic_quality_−ε1/ε2_at_633_nm": 0.28, "colour_CIELAB": {"L*": 83, "a*": -1, "b*": 9, "C*": 9}, "sunlight_absorbed_by_an_opaque_piece_percent": 32, "daylight_through_a_10_nm_film_percent": 23, "width_of_hyperbolic_range_eV": 0.67, "absorption_of_a_small_sphere_in_water_um2_per_um3": {"400 to 700 nm": 17, "700 to 1350 nm": 2.4}, "mean_interband_ε2_from_800_to_2500_nm": 34}, "ground_state": {"method": "r²SCAN", "program": "dft", "energy_above_hull_meV_per_atom": 64, "magnetic_order": "none"}, "notes_on_the_results": {"notes": ["The free electrons' plasma energy is 6.50 eV (7.9 across c and 1.7 along c). The plasmon is given for light polarised across c, where the crystal conducts best. That polarisation's ε₁ first rises through zero at 4.91 eV, but with an ε₂ of 5.7 that is too damped to count as a plasmon. The lowest zero that is sharp, or has little loss, is the plasmon at 12.16 eV.", "Up to 8 eV, the mean ε₂ of the transitions between bands has a local peak of 51 at 0.5 eV. For light polarised across c, the ε₂ of the transitions between bands is already over 1 at 0.3 eV, the lowest energy that is looked at, so no onset is given. A clear window, in which it stays under 1 just above the plasmon, is looked for only where the plasmon lies under 5 eV.", "At 633 nm, by axis, ε is −13 + 14i across c and 7.4 + 39i along c. Depending on the polarisation, it reflects 71% across c and 62% along c, a contrast of 9 points.", "The absorption of a small sphere of it in water has no strong, clear peak between 0.5 and 5 eV, but rises to 53 μm² per μm³ by 5 eV. The sphere's plasmon needs ε₁ near −3.5 and a small ε₂.", "From 0.62 eV to 1.29 eV the crystal is hyperbolic: ε₁ is negative for one polarisation and positive for another, and in both larger in size than ε₂. The loss matters least at 0.70 eV, where ε is −95 + 60i across c and 30 + 19i along c. Its lower end is set by the positive ε₁, and just beyond it ε is 24 + 25i along c. Its upper end is set by the positive ε₁, and just beyond it ε is 33 + 33i along c."]}, "run_times": {"this_property": ["r²SCAN single point with independent-particle optics (5 atoms, 1,125 k-points, 66 bands, k·p interpolation between the k-points): 39 s on 4 vCPUs (AMD EPYC)."]}}